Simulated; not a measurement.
{"formula": "Cu2As2O7", "space_group": "C2/m", "property": "band gap and magnetic moments under pressure", "method": {"name": "r²SCAN, from cells of slightly less and more volume with the shape and atoms relaxed, at 0 K", "program": "dft", "known_error": "In our tests of r²SCAN on nine mostly stiff crystals without moments, the gap's dE/d ln V was on average 1.0 eV from the measured one and its dE/dP 7 meV per GPa, though a soft crystal's error per GPa can be many times that, and those tests say nothing of a magnet's slopes."}, "notes": ["The remaining notes are on the crystal's structure and ground state.", "A real form can lie above another if it is made at high pressure or temperature. DFT can also misrank two forms, as r²SCAN puts rutile above anatase, and hcp Co above bcc.", "r²SCAN can choose the wrong magnetic order, or give one to a crystal that really has none."], "caution": "The crystal's structure or ground state is in some doubt; see the notes after the results.", "structure": {"cell": {"a": 7.231, "b": 8.247, "c": 4.89, "beta": 111.35}, "sites": [["Cu", "4g", 0, 0.3136, 0], ["As", "4i", 0.2061, 0, 0.4049], ["O", "2c", 0, 0, 0.5], ["O", "4i", 0.3982, 0, 0.7334], ["O", "8j", 0.2072, 0.1676, 0.2158]], "relaxed_in": "r²SCAN", "starting_structure": "a calculated one from the Materials Project"}, "values": {"gap_slope_with_pressure_meV_per_GPa": -71.0, "gap_slope_with_log_volume_eV": 4.5, "least_direct_gap_slope_with_log_volume_eV": 4.63, "log_moment_slope_with_log_volume": 0.01, "hydrostatic_bulk_modulus_GPa": 63.3}, "ground_state": {"method": "r²SCAN", "program": "dft", "energy_above_hull_meV_per_atom": 12, "band_gap_eV": 1.47, "magnetic_order": "antiferromagnetic"}, "notes_on_the_results": {"notes": ["With 2% less and more volume (steps of 0.02 in ln V), and the shape and atoms relaxed, in the same magnetic order, the pressure changes by +1.40 and −1.13 GPa, which is a bulk modulus of 63.3 GPa. Each 1% of volume changes a by 0.77%, b by 0.13% and c by 0.33%, and the angles too.", "The r²SCAN gap changes by −93 meV when squeezed and by +87 meV when stretched, so dE/d ln V is 4.50 eV and dE/dP is −71.0 meV per GPa.", "The least direct gap changes by −96 meV when squeezed and by +89 meV when stretched, so its dE/d ln V is 4.63 eV and its dE/dP is −73.2 meV per GPa.", "The integral of the spin density's size, which is 0.18 μB per atom, changes by −0.04% when squeezed and by +0.01% when stretched, so d ln m/d ln V is 0.01.", "The remaining notes are on the crystal's structure and ground state.", "Another structure of this formula, a measured one (COD 4505377) in space group C2/c, lies 10 meV per atom below the crystal.", "Without a U, the gap in r²SCAN of a compound with moments on an open d shell can be several times too narrow."]}, "run_times": {"this_property": ["r²SCAN relaxation in a fixed cell, 7 runs (22 atoms, 144 k-points, spin-polarised): from 24 s (1 step) to 47 s (5 steps) on 16 vCPUs (AMD EPYC), summing to 4.3 min.", "r²SCAN single point with band energies, 3 runs (22 atoms, 144 k-points, bands at 65 k-points, spin-polarised): 27 to 30 s each on 16 vCPUs (AMD EPYC), summing to 86 s.", "Together these used 91 vCPU-minutes."]}}